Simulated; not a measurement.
{"formula": "PdIr2F9", "space_group": "P321", "property": "plasma frequency and Fermi velocity", "method": {"name": "r²SCAN", "program": "The DFT code and BoltzTraP2 26.3.1", "known_error": "In our tests on 28 metals, its plasma frequencies missed the measured ones by 13% in the median and were mostly too high, most of all in the magnets Fe and FeSn, at 1.7 and 2.6 times the measured."}, "notes": ["BoltzTraP2 interpolated the bands from 421 irreducible k-points. The sums over the Fermi surface are at 300 K, without spin–orbit coupling. The plasma frequency is Drude's, unscreened. All electrons are taken to have one mean free path λ, which isn't calculated. Correlations that make electrons heavier are left out.", "These are the figures of the magnetic order that is given, and can change much with that order.", "The remaining notes are on the crystal's structure and ground state.", "Without a U, r²SCAN can turn an insulating oxide or halide with moments into a metal.", "The magnetic orders were compared without spin–orbit coupling, which is strong on Ir, and can change which is lowest.", "r²SCAN can give a metal moments that are too large, or that the real one lacks, and can choose the wrong order."], "caution": "The crystal's structure or ground state is in some doubt; see the notes after the results.", "values": {"plasma_frequency_eV": 0.51, "rms_fermi_velocity_1e5_m_per_s": 0.66, "resistivity_times_mean_free_path_1e-16_ohm_m2": 130, "lowest_plasma_frequency_eV": 0.46, "highest_plasma_frequency_eV": 0.54, "resistivity_times_mean_free_path_along_best_axis_1e-16_ohm_m2": 120, "resistivity_times_mean_free_path_along_worst_axis_1e-16_ohm_m2": 157, "spin_polarisation_of_current_percent": -100}, "structure": {"cell": {"a": 5.054, "c": 7.383}, "sites": [["Pd", "1a", 0, 0, 0], ["Ir", "2d", "1/3", "2/3", 0.3462], ["F", "3f", 0.6547, 0, 0.5], ["F", "6g", 0.0353, 0.3502, 0.1912]], "relaxed_in": "r²SCAN", "starting_structure": "a calculated one, made by putting other elements into a structure from the Materials Project or the Crystallography Open Database and relaxing it with the learned potential PET-OMat"}, "ground_state": {"method": "r²SCAN", "program": "dft", "energy_above_hull_meV_per_atom": 45, "magnetic_order": "ferromagnetic"}, "notes_on_the_results": {"notes": ["The plasma frequency is 0.54 eV in the ab plane and 0.46 along c, with a root mean square of 0.51.", "The resistivity times λ is 120 × 10⁻¹⁶ Ω m² in the ab plane and 157 along c, with a harmonic mean of 130.", "The mean plasma frequency is 0.01 eV for the majority spin and 0.51 eV for the minority spin, which add in squares. In these sums the two spins have 0.00 and 0.32 states per eV and atom. With one relaxation time, the current's spin polarisation is 100%, in favour of the minority spin.", "The remaining notes are on the crystal's structure and ground state.", "The Pd ions lie on a symmetry axis and, by a rough count from the net moment, may have their d level partly filled. Uniform strains that split it led to no clearly lower state, but no run started from a Jahn–Teller distortion that alternates from ion to ion. So r²SCAN could have missed a gap that needs such a distortion, or an order of the orbitals or charges.", "The ground state's Fermi level lies about 0.3 eV below a gap of about 0.6 eV, with 1 hole between them for every 12 atoms.", "Spin–orbit coupling takes the ground state's density of states at the Fermi level from 0.36 to 0.46 per eV per atom."]}, "run_times": {"this_property": ["r²SCAN single point with band energies, 5 runs (12 atoms, 700 k-points, spin-polarised): from 21 s (bands at 62 k-points) to 56 s (bands at 421 k-points) on 16 vCPUs (AMD EPYC), summing to 3.4 min.", "BoltzTraP2, band interpolation and Boltzmann transport, 3 runs (12 atoms, 7 bands): from 3 s (161 irreducible k-points) to 5 s (421 irreducible k-points) on 4 vCPUs (Intel Xeon), summing to 12 s.", "Together these used 55 vCPU-minutes."]}}